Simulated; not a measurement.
{"formula": "CeCoIn5", "space_group": "P4/mmm", "property": "relaxed structure and ground state", "method": {"name": "optB88-vdW", "program": "VASP 6.6.1", "in_general": "The crystal is relaxed with density functional theory in VASP, a plane-wave PAW code, using optB88-vdW, a nonlocal van der Waals functional, with spin. DFT starts from a learned potential's guess (PET-MAD or PET-OMat) where that lies near the starting structure, and from the starting structure too where the guess goes far. A few collinear magnetic orders are tried wherever a moment survives, and the relaxation keeps the starting symmetry unless such an order lowers it. All this is at 0 K, for perfectly ordered crystals, without zero-point energy, spin–orbit coupling or a Hubbard U. VASP gives the energies, forces and stresses, and our own optimiser moves the atoms and the cell, with the stress corrected for the finite cutoff.", "caveats": ["This functional's exchange is a GGA's, which makes a magnetic insulator's gap far too narrow, or closes it. In our test rev-vdW-DF2 gave NiCl₂ 1.0 eV, where HSE06 gave 4.2.", "A partly filled f shell can have several states, which VASP didn't search, so this one may not be the lowest. We haven't tested this functional against measurements on such crystals."]}, "notes": ["Ce's 4f electrons are in the valence. Functionals often place such levels poorly, and we haven't tested optB88-vdW on them.", "This functional's exchange is a GGA's, which makes a magnetic insulator's gap far too narrow, or closes it. In our test rev-vdW-DF2 gave NiCl₂ 1.0 eV, where HSE06 gave 4.2.", "A partly filled f shell can have several states, which VASP didn't search, so this one may not be the lowest. We haven't tested this functional against measurements on such crystals."], "values": {"volume_Å3_per_atom": 23.21, "density_g_per_cm3": 7.9, "formation_energy_eV_per_atom": -0.253, "band_gap_eV": 0.0, "magnetic_order": "antiferromagnetic", "net_spin_moment_μB_per_formula_unit": 0.0, "largest_atomic_spin_moment_μB": 0.81}, "structure": {"cell": {"a": 4.633, "c": 7.568}, "sites": [["Ce", "1a", 0, 0, 0], ["Co", "1b", 0, 0, 0.5], ["In", "1c", 0.5, 0.5, 0], ["In", "4i", 0, 0.5, 0.3086]], "relaxed_in": "optB88-vdW", "starting_structure": "a measured one from the Crystallography Open Database", "before_relaxation": {"space_group": "P4/mmm", "cell": {"a": 4.601, "c": 7.54}, "sites": [["Ce", "1a", 0, 0, 0], ["Co", "1b", 0, 0, 0.5], ["In", "1c", 0.5, 0.5, 0], ["In", "4i", 0, 0.5, 0.3103]]}}, "measured": ["Measured at an unlisted temperature: a = 4.601 Å and c = 7.540 Å (Izvestiya Akademii Nauk SSSR, Metally, page 213, 1989; COD 1524640). The relaxed volume is 1.8% larger. In the measured cell, the relaxed fractional coordinates put every atom within 0.02 Å of its measured place."], "notes_on_the_results": {"notes": ["Relaxed CeCoIn₅: space group P4/mmm, 7 atoms in the primitive cell, 23.21 Å³ per atom, 7.90 g/cm³", "Neighbours: Ce has 12 In (4 at 3.28 and 8 at 3.29 Å) [cuboctahedron]. Co has 8 In at 2.73 Å [cube]. In1 has 4 Ce at 3.28 Å and 8 In at 3.29 Å [cuboctahedron]. In2 has 2 Co at 2.73 Å, 7 In (1 at 2.90, 4 at 3.28 and 2 at 3.29 Å) and 2 Ce at 3.29 Å. The shortest Ce–Co distance is 3.78 Å.", "Formation energy: −0.253 eV per atom, from fcc Ce (space group Fm-3m), ferromagnetic hcp Co (space group P6_3/mmc) and tetragonal In (space group I4/mmm).", "Magnetism: undecided, since a lower state was reached whose orders weren't searched. The results here are for the lowest of those that were, which is antiferromagnetic, with no net moment. Spins are opposed in all of the Ce–Ce pairs at 4.63 Å and in none at 6.55 Å. The spins form alternating (110) layers, 3.3 Å apart. The moments within atomic spheres, whose radii are about 0.4 of each atom's shortest bond and so grow with it, are Ce ±0.81, Co ±0.16 μB. A first search missed these moments, which only some starts reach. DFT often gives such a metal moments that the real one lacks, so these may not be real.", "This is the lowest state, but for one that is told of below, found from eight collinear starts. On the structure relaxed from parallel spins, rougher runs with fewer k-points give the states these energies in meV per Ce, by the share of pairs that are opposed: parallel (0.1 μB on Co), −50; all of Ce–Ce at 4.62 Å (0.1 μB on Co), −35; another order (no moment on Co), −30; no moments, 0. The order that ends lowest has all of Co–Co at 4.62 Å and all of Ce–Ce at 4.62 Å opposed. With each relaxed and with the full k-points, this state lies 29 meV per Ce below the state without moments.", "Relaxed from the opposed order's symmetrised structure and larger moments, the crystal reaches a state with parallel spins that lies 13.2 meV per Ce below this one. The orders weren't searched there, so none is settled, and no difference between them is counted.", "Band gap (optB88-vdW): none, so it is a metal. The density of states at the Fermi level, averaged over about 0.1 eV, is 1.22 per eV per atom."]}, "run_times": {"this_calculation": ["VASP, optB88-vdW single point, 19 runs: from 2.6 min (7 atoms, 150 k-points, light settings) to 87 min (14 atoms, 128 k-points, spin-polarised, light settings) on 16 vCPUs, summing to 9.4 h.", "The learned potential PET-OMat, finite-difference Hessian to precondition DFT's relaxation, 9 runs: from 10 s (7 atoms) to 13 s (14 atoms) on 4 vCPUs (AMD EPYC), summing to 1.7 min.", "VASP, optB88-vdW relaxation, 9 runs (spin-polarised): from 28 min (7 atoms, 128 k-points, 5 steps) to 4.5 h (14 atoms, 144 k-points, 9 steps) on 16 vCPUs, summing to 14 h.", "VASP, optB88-vdW single point with band energies (14 atoms, 150 k-points, bands at 58 k-points, spin-polarised): 78 min on 16 vCPUs (AMD EPYC).", "Together these used 393 vCPU-hours."]}}